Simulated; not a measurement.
{"formula": "Li6CaAmO6", "space_group": "P-31c", "property": "magnetic ground state among collinear orders", "method": {"name": "r²SCAN", "program": "dft", "known_error": "On compounds of Ce, Yb and the actinides in our tests, it told rightly whether a magnet has a net moment or is an antiferromagnet in 29 of 41, and gave moments to 30 of 43 that have no magnetic order."}, "notes": ["The moments are spins alone, and a site's is that within a sphere whose radius is about 0.4 of its atom's shortest bond.", "The values with spin–orbit coupling rest on a further run, with no atom moved and the spins started along c. All the others leave it out.", "Nearly all the compounds of Am from which the hull is built are copies of like elements' compounds, so a missing competing phase is likelier than usual.", "A partly filled 5f shell has several states in r²SCAN, and a calculation can end in one that is up to 0.1 eV per atom above the lowest, with another gap and another ranking of the magnetic orders. In our tests against measurement, r²SCAN bound trivalent americium too weakly, by about 0.8 eV for each Am atom, and tetravalent by 0.4. So it can make americium divalent where it really isn't.", "The moments on americium are the spins alone, without the orbital moment, which opposes the spin and is usually as large or larger. The real moments on americium, and their order, may be quite different, or they may vanish.", "r²SCAN puts the filled 5f levels of americium too high and the empty ones too low, so the real gap may be much wider than r²SCAN's, as it was by 1.5 to 2 eV in our tests of three dioxides.", "With spin–orbit coupling a gap in r²SCAN is usually too narrow, so it needn't be nearer the real one than the gap without."], "caution": "Some of these results are doubtful; see the notes after them.", "structure": {"cell": {"a": 5.73, "c": 10.74}, "sites": [["Li", "12i", 0.0587, 0.3689, 0.564], ["Ca", "2a", 0, 0, 0.25], ["Am", "2c", "1/3", "2/3", 0.25], ["O", "12i", 0.0457, 0.3499, 0.3827]], "relaxed_in": "r²SCAN", "starting_structure": "a guess, made by putting other elements into another crystal's structure, with its cell estimated from like compounds, by learned potentials and a fit to DFT's volumes"}, "values": {"magnetic_order": "ferromagnetic", "kind_of_order_is_decided_in_this_method": false, "net_moment_μB_per_formula_unit": 5.0, "magnetisation_T": 0.38, "site_moments_μB": {"Am": 4.64, "O": -0.03}, "with_spin_orbit": {"sizes_of_spin_moments_μB": {"Am": 4.47}, "net_spin_moment_μB_per_formula_unit": 4.86}, "without_it_on_the_same_k_points": {"sizes_of_spin_moments_μB": {"Am": 4.64}, "net_spin_moment_μB_per_formula_unit": 5.0}, "list_of_orders": [{"order": "parallel spins", "energy_meV_per_magnetic_atom": 0}, {"order": "spins opposed in none of the Am–Am pairs at 5.73 Å and half at 6.31 Å", "energy_meV_per_magnetic_atom": 0.9}, {"order": "spins opposed in 2/3 of the Am–Am pairs at 5.73 Å and 1/3 at 6.31 Å", "energy_meV_per_magnetic_atom": 1.3}, {"order": "spins opposed in 2/3 of the Am–Am pairs at 5.73 Å and half at 6.31 Å", "energy_meV_per_magnetic_atom": 1.6}]}, "ground_state": {"method": "r²SCAN", "program": "dft", "energy_above_hull_meV_per_atom": 39}, "notes_on_the_results": {"notes": ["By their coarse meshes of k-points, the list's energies can be several meV off.", "The magnetic order is undecided, since the lowest states are too close to rank with confidence. One of them has opposed spins and no net moment, and the values are for another.", "This is the lowest state found from six collinear starts. The list's distances and energies, per Am, are from rougher runs with fewer k-points, on the structure relaxed from parallel spins. With the full k-points, and relaxed only where that promised a gain, the best other state lies 0.9 meV per Am higher. The gap depends on the order: in r²SCAN and on the same k-points, another state, with opposed spins and no net moment, has a gap that is 0.17 eV wider. In the rougher runs, an opposed order at +1.8 meV per Am has a gap in r²SCAN that is 0.25 eV wider than parallel spins'. The list leaves out further states, from +1.8 up."]}}